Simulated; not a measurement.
{"formula": "BaAg2Ga", "space_group": "R-3m", "property": "electric field gradients and quadrupole couplings", "method": {"name": "r²SCAN", "program": "dft", "known_error": "In our tests on 74 crystals, 83 quadrupole couplings of various elements lay typically 10% from the measured ones, and within 25% four times in five, though small ones can be far off."}, "notes": ["The gradients are for atoms at rest. Vzz is the tensor's principal value of largest size. A coupling is the size of eQVzz/h, for the isotope's tabulated quadrupole moment Q (Stone, IAEA, INDC(NDS)-0833, 2021)."], "caution": "Some of these results are doubtful; see the notes after them.", "structure": {"cell": {"a": 4.618, "c": 17.262}, "sites": [["Ba", "3a", 0, 0, 0], ["Ag", "6c", 0, 0, 0.1955], ["Ga", "3b", 0, 0, 0.5]], "relaxed_in": "r²SCAN", "starting_structure": "a calculated one from the Alexandria database"}, "values": {"sites": {"Ba": {"Vzz_1e21_V_per_m2": -11.1, "asymmetry": 0.0, "isotope": "137Ba", "quadrupole_coupling_size_MHz": 63.2, "highest_NQR_line_MHz": 31.6}, "Ag": {"Vzz_1e21_V_per_m2": 12.3, "asymmetry": 0.0}, "Ga": {"Vzz_1e21_V_per_m2": 4.77, "asymmetry": 0.0, "Vzz_axis": "along c", "isotope": "69Ga", "quadrupole_coupling_size_MHz": 19.7, "highest_NQR_line_MHz": 9.87}}}, "ground_state": {"method": "r²SCAN", "program": "dft", "energy_above_hull_meV_per_atom": 67, "magnetic_order": "none"}, "notes_on_the_results": {"notes": ["By Löwdin's projections, Ga's p orbital along the axis of Vzz holds 0.88 electrons, and the two across it 0.94 each on average. These counts move charge from anions to cations, so they compare only between sites with like neighbours, and to about 0.03 electron. In our tests an imbalance of under 0.2 electron followed the gradient poorly.", "At Ba and Ag, a coarser mesh of k-points may change the gradient by up to a quarter, or by 0.04 × 10²¹ V/m² where it is small."]}, "run_times": {"this_property": ["r²SCAN single point with electric field gradients, 2 runs (4 atoms): 18 s (5,324 k-points) and 30 s (12,348 k-points) on 16 vCPUs (Intel Xeon).", "r²SCAN single point (4 atoms, 2,646 k-points): 53 s on 4 vCPUs (Intel Xeon).", "Together these used 16 vCPU-minutes."]}}